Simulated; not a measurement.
{"formula": "Sr3CaMn2O5S2", "space_group": "I-4m2", "property": "Bader charges", "method": {"name": "r²SCAN, with Bader's analysis of the density", "program": "our DFT code", "known_error": "In our tests on over 100 crystals, our DFT code's and VASP's mean charges of an element differed by 0.01 e in the median, and by about 0.3 e at most, in perchlorates, where our DFT code's match a calculation with all the electrons."}, "notes": ["Sites are numbered by element in the order of the structure's list, and are given only where an element's atoms differ by 0.05 e or more.", "A Bader charge is not an oxidation state: in a salt it's usually smaller, and in an alloy it also counts how the atoms share the space.", "Our own script averages the atoms' charges, and gives any maximum of the density on a bond between two like atoms of a non-metal or metalloid to those atoms.", "The remaining notes are on the crystal's structure and ground state.", "r²SCAN can choose the wrong magnetic order, or give one to a crystal that really has none."], "caution": "The crystal's structure or ground state is in some doubt; see the notes after the results.", "structure": {"cell": {"a": 3.836, "c": 29.245}, "sites": [["Sr", "2a", 0, 0, 0], ["Sr", "4e", 0, 0, 0.1315], ["Ca", "2c", 0, 0.5, 0.25], ["Mn", "4e", 0, 0, 0.4326], ["O", "2b", 0, 0, 0.5], ["O", "4f", 0, 0.5, 0.0751], ["O", "4f", 0, 0.5, 0.575], ["S", "4e", 0, 0, 0.3148]], "relaxed_in": "r²SCAN", "starting_structure": "a calculated one from the Alexandria database"}, "values": {"mean_charges_e": {"Sr": 1.58, "Ca": 1.47, "Mn": 1.71, "O": -1.32, "S": -1.5}, "charges_of_unlike_sites_e": {"Sr1": 1.63, "Sr2": 1.55}, "mean_basin_volumes_Å3": {"Sr": 16.6, "Ca": 15.2, "Mn": 8.6, "O": 12.7, "S": 34.7}}, "ground_state": {"method": "r²SCAN", "program": "our DFT code", "energy_above_hull_meV_per_atom": 92, "magnetic_order": "antiferromagnetic"}, "notes_on_the_results": {"notes": ["The remaining notes are on the crystal's structure and ground state.", "Against the structure on which the magnetic orders were first compared, the lowest one's relaxation strains the crystal by up to 2.5%.", "Without a U, the gap in r²SCAN of a compound with moments on an open d shell can be several times too narrow."]}, "run_times": {"this_property": ["Our DFT code, r²SCAN single point with Bader charges (26 atoms, 96 k-points, spin-polarised): 42 s on 16 vCPUs (AMD EPYC)."]}}